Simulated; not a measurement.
{"formula": "BaBiO2I", "space_group": "Cmcm", "property": "Seebeck coefficient against doping and temperature", "of": {"carriers": "holes"}, "method": {"name": "Boltzmann equation at a constant relaxation time, on HSE06's bands with spin–orbit coupling", "program": "The DFT code and BoltzTraP2 26.3.1", "known_error": "In our only tests with gaps over 1 eV in r²SCAN, on three oxides and TiCoSb, whose gaps reach 2.2 eV, it fell short of all 14 measured coefficients, typically by a third. Our tests had bands that were fitted to HSE06's levels at fewer k-points."}, "notes": ["Each mass is that of one parabolic band with as many holes and the same conductivity or Seebeck coefficient.", "The values without an axis are for grains of all orientations side by side.", "While one sign of carrier conducts, the coefficient depends on how the relaxation time changes with energy, and not on its length. The second set of values has scattering in proportion to the density of states, which in doped crystals missed measurements by more, nearly always falling short, and sometimes had the wrong sign.", "Doping only moves the Fermi level in the static crystal's bands, which is crude at 10²¹ per cm³. Phonon drag and polarons are left out, and whether the crystal can be so doped or so heated isn't calculated.", "The remaining notes are on the crystal's structure and ground state.", "With spin–orbit coupling a gap in r²SCAN is usually too narrow, so it needn't be nearer the real one than the gap without."], "caution": "Some of these results are doubtful; see the notes after them.", "structure": {"cell": {"a": 6.11, "b": 14.274, "c": 5.864}, "sites": [["Ba", "4c", 0, 0.1009, 0.25], ["Bi", "4c", 0, 0.432, 0.25], ["O", "8e", 0.2785, 0, 0], ["I", "4c", 0, 0.7527, 0.25]], "relaxed_in": "r²SCAN", "starting_structure": "a measured one from the Crystallography Open Database"}, "values": {"net_doping_per_cm3": [1e+18, 1e+19, 1e+20, 1e+21], "seebeck_coefficient_microvolt_per_K": {"300 K": [655, 456, 260, 85], "600 K": [746, 548, 351, 171], "900 K": [808, 610, 412, 224]}, "seebeck_coefficient_with_scattering_by_density_of_states_microvolt_per_K": {"300 K": [623, 425, 230, 38], "600 K": [702, 504, 306, 125], "900 K": [765, 566, 370, 186]}, "seebeck_coefficient_by_axis_microvolt_per_K": {"a": {"300 K": [650, 451, 254, 74], "600 K": [738, 539, 342, 163], "900 K": [802, 603, 406, 220]}, "b": {"300 K": [637, 438, 243, 72], "600 K": [718, 519, 322, 138], "900 K": [779, 580, 383, 197]}, "c": {"300 K": [667, 468, 272, 99], "600 K": [762, 564, 367, 185], "900 K": [819, 621, 423, 233]}}, "conductivity_over_relaxation_time_1e18_per_ohm_m_s": {"300 K": [0.0099, 0.099, 0.97, 7.6], "600 K": [0.0072, 0.072, 0.71, 6.0], "900 K": [0.006, 0.06, 0.59, 5.5]}, "conductivity_over_relaxation_time_by_axis_1e18_per_ohm_m_s": {"a": {"300 K": [0.015, 0.15, 1.5, 11], "600 K": [0.01, 0.1, 1.0, 8.4], "900 K": [0.0084, 0.083, 0.83, 7.5]}, "b": {"300 K": [0.0031, 0.031, 0.29, 2.0], "600 K": [0.0019, 0.019, 0.18, 1.4], "900 K": [0.0013, 0.013, 0.13, 1.1]}, "c": {"300 K": [0.011, 0.11, 1.1, 9.8], "600 K": [0.0092, 0.092, 0.91, 8.3], "900 K": [0.0082, 0.082, 0.81, 7.8]}}, "fermi_level_below_the_valence_band_top_eV": {"300 K": [-0.14, -0.08, -0.02, 0.08], "600 K": [-0.34, -0.22, -0.1, 0.04], "900 K": [-0.56, -0.38, -0.2, 0.0]}, "conductivity_mass_in_electron_masses": {"300 K": [2.8, 2.9, 2.9, 3.7], "600 K": [3.9, 3.9, 4.0, 4.7], "900 K": [4.7, 4.7, 4.8, 5.2]}, "seebeck_mass_in_electron_masses": {"300 K": [3.5, 3.5, 3.4, 3.0], "600 K": [3.5, 3.5, 3.5, 3.7], "900 K": [3.8, 3.8, 3.8, 3.9]}, "highest_power_factor_over_relaxation_time_1e10_W_per_m_K2_s": {"300 K": 7.9, "600 K": 18, "900 K": 28}, "doping_at_that_power_factor_per_cm3": {"300 K": 3e+20, "600 K": 1e+21, "900 K": 1e+21}, "seebeck_coefficient_at_that_power_factor_microvolt_per_K": {"300 K": 171, "600 K": 171, "900 K": 224}, "gap_of_these_bands_eV": 3.71}, "ground_state": {"method": "r²SCAN", "program": "dft", "energy_above_hull_meV_per_atom": 0, "magnetic_order": "none"}, "notes_on_the_results": {"notes": ["HSE06's levels were calculated at every k-point. A rough fit to them, from r²SCAN's bands, served only to choose the first of those k-points.", "The bands have a gap of 3.71 eV, against a gap of 3.13 eV in r²SCAN with spin–orbit coupling.", "Within 0.3 eV of their top, the valence bands have maxima at a point near k = (0.58, 0, 0) (2 valleys), at Γ (one valley, 0.11 eV lower), at a point near k = (0.49, 0.01, 0.5) (2 valleys, 0.15 eV lower) and at the zone-boundary point k = (0.5, 0.5, 0.5) (2 valleys, 0.17 eV lower). Here k is in the reciprocal axes of the conventional cell. Valleys with a barrier of under 15 meV between them count as one. Where two bands cross, the interpolation can make the crossing look like a valley.", "The sums count the calculated bands' states within 1.2 eV of the band edges, with BoltzTraP2's limit on the Fermi function's argument (fd._FD_XMAX) set to 60. For the second set, our script finds the mean squared velocity at each energy in bins of 0.005 meV, on up to eight randomly shifted k-meshes.", "BoltzTraP2 interpolated the bands from 272 k-points that symmetry leaves distinct, and misses further points near the edges by about 1 meV. As a check, the sums were repeated with those further points in the interpolation, with other random shifts. That changes the given tables of Seebeck coefficients and conductivities by 1% or less, with a coefficient's size taken as at least 86 μV/K and at most 500.", "The highest power factor is sought among the dopings of 10¹⁷ to 10²¹ per cm³ that give the coefficient the carriers' own sign, and leave the Fermi level within 0.5 eV of the gap. At 600 and 900 K it is still rising at one of those limits.", "The remaining notes are on the crystal's structure and ground state.", "Without spin–orbit coupling, a wide gap in r²SCAN of an oxide of Bi is typically within about 10% of the measured edge of absorption."]}, "run_times": {"this_property": ["r²SCAN+SOC single point with band energies, 7 runs (10 atoms, 36 k-points): from 9 s (bands at 10 k-points) to 33 s (bands at 102 k-points) on 16 vCPUs (AMD EPYC), summing to 2.3 min.", "Gaussian-process model of a hybrid's correction to the bands, 3 runs: 2 s each on 4 vCPUs (AMD EPYC), summing to 6 s.", "HSE06+SOC single point with band energies, 2 runs (10 atoms, 3×3×3 k-mesh, light settings): 84 s (bands at 12 k-points) and 1.7 min (bands at 18 k-points) on 16 vCPUs (AMD EPYC).", "HSE06+SOC single point with band energies, 3 runs (10 atoms, 3×3×3 k-mesh, bands at 104 k-points, light settings): 21 to 31 min each on 16 vCPUs (Intel Xeon), summing to 75 min.", "BoltzTraP2, band interpolation and Boltzmann transport, 2 runs (10 atoms, 9 bands): 17 s (272 irreducible k-points) and 20 s (312 irreducible k-points) on 4 vCPUs (AMD EPYC).", "BoltzTraP2, band interpolation and search for valleys (10 atoms, 9 bands, 272 irreducible k-points): 3 s on 4 vCPUs (AMD EPYC).", "Together these used 21 vCPU-hours."]}}